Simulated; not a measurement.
{"formula": "Ti2VO5", "space_group": "Cmcm", "property": "magnetic ground state among collinear orders", "method": {"name": "r²SCAN+U (U = 1.4 eV on Ti and 1 eV on V)", "program": "dft", "known_error": "On oxides and halides with a U in our tests, it told rightly whether a magnet has a net moment or is an antiferromagnet in 158 of 184, missed measured ordered moments by 0.3 μB on average, and gave an order to 10 of 11 that really have none. Its competing phases and elements may have used any of our builds. Put on one zero, their energies agreed within 0.13 meV per atom in nine of ten, but about one magnetic run in fifty ended in another state."}, "notes": ["The moments are spins alone, and a site's is that within a sphere whose radius is about 0.4 of its atom's shortest bond.", "A label such as O2 counts that element's sites, in the structure's order.", "The polarisation is averaged over about 0.1 eV."], "caution": "Some of these results are doubtful; see the notes after them.", "values": {"magnetic_order": "ferromagnetic", "kind_of_order_is_decided_in_this_method": true, "net_moment_μB_per_formula_unit": 3.0, "magnetisation_T": 0.38, "site_moments_μB": {"Ti": 0.25, "V": 1.8, "O2": -0.04}, "spin_polarisation_at_fermi_level_percent": 100, "whole_band_gap_of_the_insulating_spin_eV": 4.39, "list_of_orders": [{"order": "parallel spins", "energy_meV_per_magnetic_atom": 0}, {"order": "spins opposed in none of the V–V pairs at 3.77 Å, all at 5.25 Å and all at 5.48 Å", "energy_meV_per_magnetic_atom": 26}, {"order": "spins opposed in none of the V–V pairs at 3.77 Å, none at 5.25 Å and half at 5.48 Å", "energy_meV_per_magnetic_atom": 38}, {"order": "spins opposed in none of the V–V pairs at 3.77 Å, all at 5.25 Å and half at 5.48 Å", "energy_meV_per_magnetic_atom": 46}, {"order": "spins opposed in all of the V–V pairs at 3.77 Å, half at 5.25 Å and half at 5.48 Å", "energy_meV_per_magnetic_atom": 102}]}, "structure": {"cell": {"a": 3.768, "b": 9.808, "c": 10.038}, "sites": [["Ti", "8f", 0, 0.135, 0.0634], ["V", "4c", 0, 0.808, 0.25], ["O", "4c", 0, 0.2272, 0.25], ["O", "8f", 0, 0.0463, 0.6134], ["O", "8f", 0, 0.3109, 0.5681]], "relaxed_in": "r²SCAN+U (U = 1.4 eV on Ti and 1 eV on V)", "starting_structure": "a calculated one from the Open Quantum Materials Database"}, "ground_state": {"method": "r²SCAN+U", "program": "dft", "energy_above_hull_meV_per_atom": 32}, "notes_on_the_results": {"notes": ["By their coarse meshes of k-points, the list's energies can be several meV off.", "Another structure of this formula, one built by analogy in space group C2/c, lies 20 meV per atom below the crystal.", "The pairs that O bridges at over 140° are Ti–O–V at 3.71 Å (152°); and Ti–O–Ti at 3.77 Å (148°).", "This is the lowest state found from 11 collinear starts. The list's distances and energies, per V, are from rougher runs with fewer k-points, on the structure relaxed from parallel spins. The list leaves out further states, from +55 up.", "The electrons with a U may settle in several states, and this is the lowest that a search found in this cell.", "It is a half-metal, with its gap in the minority spin.", "The crystal comes out as a metal with its U, which suits insulators: a U favours moments, and an order of charges or orbitals that would open a gap can be missed."]}}